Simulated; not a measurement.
{"formula": "LaAl(PO4)2", "space_group": "P-3", "property": "electronic permittivity and Born charges", "method": {"name": "HSE06 perturbation theory, with the ions held, on the structure from r²SCAN", "program": "dft", "known_error": "In our tests of HSE06 on 19 crystals without moments, the electronic permittivity was typically 2% from the measured one, and at worst 35% too low."}, "notes": ["The indices and the reflectance, at normal incidence, hold well below the gap and above the vibrations, and the polarisability is by Clausius and Mossotti's relation. A single permittivity is a mean over directions, and the single index and the reflectance follow from the mean electronic permittivity. The principal indices are listed lowest first, and the birefringence is their spread.", "Tensors have x along a and y in the plane of a and b, and a Born tensor is that of the atom at its site's listed position, with a row for each direction of the field. An element's sites are numbered in the structure's order.", "The structure's stability wasn't tested in HSE06.", "The remaining notes are on the crystal's structure and ground state.", "The gap in r²SCAN is typically 20 to 30% too narrow, by our tests."], "structure": {"cell": {"a": 4.871, "c": 6.766}, "sites": [["La", "1a", 0, 0, 0], ["Al", "1b", 0, 0, 0.5], ["P", "2d", "1/3", "2/3", 0.2596], ["O", "2d", "1/3", "2/3", 0.0325], ["O", "6g", 0.0856, 0.3329, 0.3266]], "relaxed_in": "r²SCAN", "starting_structure": "a calculated one from the Alexandria database"}, "values": {"electronic_permittivity": 2.96, "refractive_index": 1.72, "principal_refractive_indices": [1.704, 1.728, 1.728], "birefringence": 0.024, "reflectance_below_the_gap": 0.07, "electronic_polarisability_Å3_per_formula_unit": 13.1, "electronic_permittivity_tensor": [[2.99, 0, 0], [0, 2.99, 0], [0, 0, 2.91]], "born_charges_e": [{"site": "La", "mean": 4.09, "tensor": [[4.16, 0.09, 0], [-0.09, 4.16, 0], [0, 0, 3.96]]}, {"site": "Al", "mean": 3.47, "tensor": [[3.21, 0.34, 0], [-0.34, 3.21, 0], [0, 0, 3.97]]}, {"site": "P", "mean": 3.44, "tensor": [[3.65, -0.29, 0], [0.29, 3.65, 0], [0, 0, 3.01]]}, {"site": "O1", "mean": -1.73, "tensor": [[-1.71, 0.01, 0], [-0.01, -1.71, 0], [0, 0, -1.78]]}, {"site": "O2", "mean": -1.83, "tensor": [[-1.12, -0.1, 0.04], [-0.14, -2.63, 0.32], [0.07, 0.35, -1.73]]}]}, "ground_state": {"method": "r²SCAN", "program": "dft", "energy_above_hull_meV_per_atom": 24, "magnetic_order": "none"}, "run_times": {"this_property": ["HSE06 single point (12 atoms, 18 k-points): 9 s on 16 vCPUs (Intel Xeon).", "HSE06 DFPT permittivity and Born charges with their ground state (12 atoms, 18 k-points, further k-points of its own for the field's response): 30 s on 16 vCPUs (Intel Xeon).", "Together these used 10 vCPU-minutes."]}}